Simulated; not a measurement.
{"formula": "GdScO3", "space_group": "Pnma", "property": "the electronic and static permittivities, Born charges and optical vibrations at Γ", "method": {"name": "the dielectric response, starting from the crystal as relaxed in HSEsol", "program": "our DFT code", "run_in": "HSEsol", "as_run": ["Our DFT code calculated the response to a field and the vibrations at Γ by perturbation theory in HSEsol, for the relaxed crystal, in its magnetic order. The force constants come from a coarser k-mesh than usual, on which soft polar vibrations come out too soft."], "by_quantity": ["birefringence: HSEsol, of the electrons alone, at long wavelengths; in size", "refractive index: HSEsol, of the electrons alone, at long wavelengths"], "in_general": "Perturbation theory gives the electronic permittivity and, except in most magnets, the Born charges. Where it can't take the ground state's functional, another stands in. Harmonic vibrations give the ions' part. Against measurements, r²SCAN's electronic permittivity was typically 5% off (HSE06's 2%), at worst 31% high or 66% low, and the top frequency 3%. Across 120 crystals, r²SCAN's static permittivity was typically 4% off below 20, and 21% above. Our DFT code gives the electrons' response and force constants. A repeat uses VASP. Our own scripts take slopes where runs give only forces or Berry phases, impose symmetry and sum rules, find the modes, and apply Gonze and Lee's formulas."}, "caution": "Some of these results are doubtful; see the notes after them.", "structure": {"cell": {"a": 5.699, "b": 7.875, "c": 5.435}, "sites": [["Gd", "4c", 0.0606, 0.25, 0.4814], ["Sc", "4a", 0, 0, 0], ["O", "4c", 0.4498, 0.25, 0.6219], ["O", "8d", 0.1964, 0.564, 0.6942]], "relaxed_in": "HSEsol", "starting_structure": "a measured one from the Crystallography Open Database"}, "values": {"electronic_permittivity": 4.25, "static_permittivity": 23.7, "refractive_index": 2.063, "birefringence": 0.051, "lowest_optical_vibration_at_Γ_in_cm⁻¹": 85, "highest_vibration_at_Γ_without_the_longitudinal_shift_in_cm⁻¹": 685, "highest_vibration_at_Γ_with_the_longitudinal_shift_in_cm⁻¹": 702}, "notes_on_the_results": {"notes": ["Our DFT code calculated the response to a field and the vibrations at Γ by perturbation theory in HSEsol, for the relaxed crystal, in its magnetic order. The force constants come from a coarser k-mesh than usual, on which soft polar vibrations come out too soft.", "Electronic permittivity ε∞, with the ions held: 4.31 along a, 4.12 along b and 4.33 along c, with a mean of 4.25. Well below the gap and above the vibrations, the mean gives a refractive index of 2.063, and the birefringence is 0.051.", "Born charges in e, as means over directions: Gd +3.88 (principal values +3.54, +3.87 and +4.23), Sc +3.90, O1 −2.61 (principal values −2.94, −2.93 and −1.96), O2 −2.59 (principal values −3.16, −2.47 and −2.13).", "Static permittivity, with the ions free and the cell held: 20.2 along a, 27.0 along b and 23.8 along c, with a mean of 23.7. Of the 19.4 that the ions add to the mean, 4.86 comes from the vibration at 129 cm⁻¹ (kinetic energy 69% O, 20% Gd and 11% Sc), 3.42 from that at 172 cm⁻¹ (55% O, 29% Gd and 16% Sc) and 1.85 from that at 200 cm⁻¹ (42% O, 33% Gd and 25% Sc). The lowest vibration that adds 0.1 or more is at 103 cm⁻¹ (83% Gd and 12% Sc), and adds 0.27. The polar vibrations' mean frequency, weighted by what each adds and taken over inverse squares, is 184 cm⁻¹.", "Optical vibrations at Γ, without the longitudinal shift, run from 85 to 685 cm⁻¹, and number 57. The lowest one's kinetic energy is 76% Gd and 18% O, and the highest one's 100% O. With the field that a long polar wave brings, the highest frequency in any direction is 702 cm⁻¹, and that vibration's kinetic energy is 76% O and 20% Sc."]}, "run_times": {"this_calculation": ["Our DFT code, HSEsol DFPT Γ-point phonons with their ground state (20 atoms, 3×3×3 k-mesh, spin-polarised): 41 min on 32 vCPUs (Intel Xeon).", "Our DFT code, HSEsol single point (20 atoms, 18 k-points, spin-polarised): 2.5 min on 16 vCPUs (Intel Xeon).", "Our DFT code, HSEsol DFPT permittivity and Born charges with their ground state, 2 runs (20 atoms, spin-polarised): 13 min (18 k-points) and 14 min (54 k-points) on 32 vCPUs.", "Together these used 37 vCPU-hours."]}}